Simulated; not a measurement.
{"formula": "CsTlSe4", "space_group": "Cm", "property": "relaxed structure and formation energy", "method": {"name": "r²SCAN+rVV10", "program": "our DFT code"}, "notes": ["A learned potential took the relaxation's first steps, and DFT finished it. No distortion of lower symmetry was looked for, except any that an order of spins or orbitals brings, so the crystal may be unstable against one.", "The values with spin–orbit coupling rest on a further run, with no atom moved. All the others leave it out. In our tests on six compounds, our DFT code and VASP differed by 0.01 eV per atom on average in the coupling's effect on the formation energy.", "The hull is built from a list of measured and predicted phases of these elements, in the same method. Most of those were relaxed by a learned potential and then loosely by DFT, which in a few left the potential's cell as it was.", "Without spin–orbit coupling, which lowers free atoms of Tl, Pb, Bi and Po, the cohesive energy is too high.", "A label such as Se1 counts that element's sites, in the structure's order.", "The formation energy is relative to bcc Cs, hcp Tl and trigonal Se.", "Our list of phases has no other structure of this formula, so none was compared.", "Its two gaps alone don't show whether spin–orbit coupling has inverted the bands."], "caution": "Some of these results are doubtful; see the notes after them.", "values": {"formation_energy_eV_per_atom": -0.499, "energy_above_hull_meV_per_atom": 68, "cohesive_energy_eV_per_atom": 2.82, "band_gap_eV": 0.22, "gap_is_direct": false, "least_direct_gap_eV": 0.28, "density_g_per_cm3": 5.76, "volume_Å3_per_atom": 31.38, "magnetic_order": "none", "formation_energy_with_spin_orbit_eV_per_atom": -0.478, "band_gap_with_spin_orbit_eV": 0.14, "least_direct_gap_with_spin_orbit_eV": 0.2, "dimensions_of_bonding": 3, "is_polar": true, "nearest_neighbours_Å": {"Se–Se": 2.34, "Tl–Se": 3.1, "Cs–Se": 3.62}, "neighbours": {"Cs": "10 Se at 3.62 to 4.05 Å and 2 Tl at 3.74 Å [1 more Se at 4.59 Å]", "Tl": "8 Se at 3.10 to 3.64 Å and 2 Cs at 3.74 Å [1 more Se at 3.91 Å]", "Se1": "4 Se (1 at 2.34, 2 at 2.74 and 1 at 2.77 Å) and 1 Cs at 3.70 Å", "Se2": "1 Se at 2.34 Å, 3 Tl (2 at 3.46 and 1 at 3.64 Å) and 3 Cs (2 at 3.62 and 1 at 3.77 Å)", "Se3": "2 Se at 2.50 and 2.77 Å (177° apart), 2 Tl at 3.26 Å and 3 Cs (2 at 3.62 and 1 at 3.95 Å)", "Se4": "3 Se (1 at 2.50 and 2 at 2.74 Å), 1 Tl at 3.10 Å and 3 Cs (1 at 3.98 and 2 at 4.05 Å)"}, "lowest_mixture_of_other_formulas": [{"formula": "CsSe4", "space_group": "Pbcm", "share_of_atoms": 0.556, "formation_energy_eV_per_atom": -0.534, "structure_is_from": "the Materials Project"}, {"formula": "TlSe", "space_group": "I4/mcm", "share_of_atoms": 0.222, "formation_energy_eV_per_atom": -0.371, "structure_is_from": "the Materials Project"}, {"formula": "CsTlSe2", "space_group": "C2/c", "share_of_atoms": 0.222, "formation_energy_eV_per_atom": -0.842, "structure_is_from": "OQMD"}], "energy_above_that_mixture_meV_per_atom": 68}, "structure": {"cell": {"a": 11.188, "b": 5.312, "c": 8.176, "beta": 129.2}, "sites": [["Cs", "2a", 0, 0, 0], ["Tl", "2a", 0.2089, 0, 0.6556], ["Se", "2a", 0.4234, 0, 0.4206], ["Se", "2a", 0.5874, 0, 0.7896], ["Se", "2a", 0.6545, 0, 0.3856], ["Se", "2a", 0.8511, 0, 0.3322]], "relaxed_in": "r²SCAN+rVV10", "before_relaxation": {"source": "a calculated one from the Alexandria database", "space_group": "Cm", "cell": {"a": 11.259, "b": 5.357, "c": 8.613, "beta": 127.41}, "sites": [["Cs", "2a", 0, 0, 0], ["Tl", "2a", 0.2032, 0, 0.6252], ["Se", "2a", 0.4254, 0, 0.4244], ["Se", "2a", 0.5759, 0, 0.7683], ["Se", "2a", 0.653, 0, 0.3797], ["Se", "2a", 0.8503, 0, 0.3286]]}}, "notes_on_the_results": {"notes": ["With a gap as narrow as this crystal's, r²SCAN+rVV10 can put the wrong valley lowest, as it does in Ge.", "Through its 8 Se, Tl shares faces with 2 Tl, and corners with 4 Tl. That count leaves out Cs.", "No moments survive from a start with parallel spins.", "The band gap is indirect, from a point near k = (0.33, 0, −0.29) to a point near k = (0.01, 0.5, −0.5). The least direct gap lies at the zone-boundary point k = (0.5, 0.5, 0). Here k is in the reciprocal axes of the conventional cell.", "In r²SCAN+rVV10, a gap as narrow as this crystal's is often half the real one, or less."], "on_the_method": {"known_error": "On compounds with a large volume per atom in our tests, it missed measured formation enthalpies by 0.06 eV per atom and volumes by 1.7% on average. Its competing phases and elements may have used any of our builds. Put on one zero, their energies agreed within 0.13 meV per atom in nine of ten, but about one magnetic run in fifty ended in another state."}}, "run_times": {"relaxation_and_ground_state": ["The learned potential PET-MAD, first guess at the structure, which DFT may not use (6 atoms): 11 s on 4 vCPUs (AMD EPYC).", "Our DFT code, r²SCAN+rVV10 single point, 3 runs (6 atoms): from 10 s (60 k-points) to 20 s (240 k-points) on 4 vCPUs (Intel Xeon), summing to 50 s.", "Our DFT code, r²SCAN+rVV10 relaxation (6 atoms, 108 k-points, 8 steps): 11 s on 16 vCPUs (Intel Xeon).", "Our DFT code, r²SCAN+rVV10 single point with band energies, 2 runs (6 atoms, 144 k-points): 14 s (bands at 102 k-points) and 18 s (bands at 187 k-points) on 16 vCPUs (Intel Xeon).", "Our DFT code, r²SCAN+rVV10 single point with band energies (6 atoms, 144 k-points, bands at 15 k-points): 16 s on 4 vCPUs (Intel Xeon).", "Our DFT code, r²SCAN+rVV10+SOC single point with band energies, 2 runs (6 atoms, 60 k-points): 9 s (bands at 10 k-points) and 17 s (with a search for the band edges over many further k-points) on 16 vCPUs (Intel Xeon).", "Together these used 24 vCPU-minutes."]}}